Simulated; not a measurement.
{"formula": "Zn3MnSe4", "space_group": "P-43m", "property": "lattice thermal conductivity", "of": {"temperature_K": 300}, "method": {"name": "the phonons' Boltzmann equation with three-phonon, four-phonon and isotope scattering but none by spins, and wave-like tunnelling between branches, on forces from r²SCAN", "program": "The DFT code, phono3py 4.13 and FourPhonon 1.3, with our own scripts for the force constants", "known_error": "In our test of r²SCAN near 300 K on 44 crystals that are bonded in three dimensions, it lay typically 13% above single crystals' measured values and 50% above polycrystals', and one in ten was off by a factor of 2. None of those was a metal or a magnet, or held hydrogen."}, "notes": ["The crystal is taken as perfectly ordered, and any mixing of its elements on one kind of site, as in a solid solution, would usually lower the conductivity, and greatly if their masses differ widely.", "The conductivity is a mean over directions, for the perfect lattice as it is at 0 K, whether or not that survives to this temperature.", "The force constants were fitted to the forces in 40 randomly displaced supercells, with Born charges found by perturbation theory with PBEsol+U, on the crystal as relaxed in that, with a U of 3.9 eV on Mn.", "The strongest bonds set the cubic forces' share, which says little of a loosely held atom.", "The carriers' medians are weighted by the heat that each mode carries, and that of the free path needn't be the product of the other two. These medians follow whichever modes still carry the heat, so more scattering can raise them.", "Branches are counted from the lowest at each wavevector.", "The phonons' mesh has 1,331 wavevectors, and a listed mode's share of the heat is that of all its equivalent wavevectors together. The modes nearest Γ also stand for the longer waves that the mesh misses, so their shares, and those of the lowest frequencies, depend on the mesh.", "Tunnelling between branches is in the conductivity, and is left out of the shares of the heat and of the medians.", "The heat capacity and the diffusivity too are the vibrations' alone.", "Wavevectors q are in the reciprocal axes of the conventional cell.", "The remaining notes are on the crystal's structure and ground state.", "r²SCAN can choose the wrong magnetic order, or give one to a crystal that really has none."], "caution": "The crystal's structure or ground state is in some doubt; see the notes after the results.", "structure": {"cell": {"a": 5.735}, "sites": [["Zn", "3c", 0, 0.5, 0.5], ["Mn", "1b", 0.5, 0.5, 0.5], ["Se", "4e", 0.2447, 0.2447, 0.2447]], "relaxed_in": "r²SCAN", "starting_structure": "a calculated one from the Alexandria database"}, "values": {"conductivity_W_per_m_K": 4.9, "isotopically_pure_conductivity_W_per_m_K": 4.9, "conductivity_in_100_nm_grains_W_per_m_K": 2.3, "frequency_below_which_heat_is_carried_in_100_nm_grains_cm-1": {"50%": 42, "90%": 103}, "percent_of_heat_by_the_lowest_three_branches_in_100_nm_grains": 82, "lattice_thermal_diffusivity_mm2_per_s": 2.9, "isochoric_heat_capacity_MJ_per_m3_K": 1.67, "heat_carriers": {"median_free_path_nm": 120, "median_speed_km_per_s": 1.9, "median_lifetime_ps": 61, "percent_of_heat_capacity_that_carries_half_the_heat": 0.55}, "frequency_below_which_heat_is_carried_cm-1": {"50%": 28, "90%": 59}, "percent_of_heat_by_frequency_cm-1": {"0 to 20": 31, "20 to 40": 40, "40 to 60": 19, "60 to 80": 2, "80 to 100": 1, "100 to 120": 3, "over 120": 3}, "percent_of_heat_by_branch": {"1": 28, "2": 30, "3": 33, "4": 1, "5": 0, "6": 0, "7 to 24": 7}, "modes_that_carry_the_most_heat": [{"branch": 3, "at": "q = (1/11, 0, 0)", "equivalent_wavevectors": 6, "frequency_cm-1": 18, "speed_km_per_s": 3.4, "lifetime_ps": 240, "percent_of_heat": 10.5}, {"branch": 3, "at": "q = (1/11, 1/11, 0)", "equivalent_wavevectors": 12, "frequency_cm-1": 26, "speed_km_per_s": 3.3, "lifetime_ps": 86, "percent_of_heat": 6.1}, {"branch": 1, "at": "q = (1/11, 1/11, 0)", "equivalent_wavevectors": 12, "frequency_cm-1": 15, "speed_km_per_s": 1.9, "lifetime_ps": 190, "percent_of_heat": 4.8}, {"branch": 2, "at": "q = (1/11, 1/11, 0)", "equivalent_wavevectors": 12, "frequency_cm-1": 17, "speed_km_per_s": 2.2, "lifetime_ps": 150, "percent_of_heat": 4.8}, {"branch": 2, "at": "q = (1/11, 0, 0)", "equivalent_wavevectors": 6, "frequency_cm-1": 12, "speed_km_per_s": 2.2, "lifetime_ps": 200, "percent_of_heat": 3.5}, {"branch": 1, "at": "q = (1/11, 0, 0)", "equivalent_wavevectors": 6, "frequency_cm-1": 12, "speed_km_per_s": 2.2, "lifetime_ps": 200, "percent_of_heat": 3.5}, {"branch": 1, "at": "q = (2/11, 1/11, 0)", "equivalent_wavevectors": 24, "frequency_cm-1": 24, "speed_km_per_s": 1.9, "lifetime_ps": 83, "percent_of_heat": 3.1}, {"branch": 3, "at": "q = (2/11, 1/11, 0)", "equivalent_wavevectors": 24, "frequency_cm-1": 39, "speed_km_per_s": 2.9, "lifetime_ps": 35, "percent_of_heat": 3.0}], "heat_capacity_weighted_anharmonic_linewidth_percent_of_frequency": 2.1, "cubic_forces_at_classical_thermal_displacements_percent_of_harmonic": 20, "four_phonon_percent_of_heat_carrying_phonons_scattering": 9, "tunnelling_percent_of_conductivity": 2}, "ground_state": {"method": "r²SCAN", "program": "dft", "energy_above_hull_meV_per_atom": 123, "magnetic_order": "antiferromagnetic"}, "notes_on_the_results": {"notes": ["The forces are those of the antiferromagnetic state that was calculated, at 0 K. Its spins then have less symmetry than the crystal, so the fit averages the force constants over their domains, and misses the harmonic forces by 0.9%. Heat that the spins carry is left out, and so is their scattering of phonons. That scattering would lower the lattice's part, above all where the spins are disordered. In our test at 300 K, MnF₂, MnO and MnTe, and NiO and Fe₂O₃ with a U, came out at 0.7 to 1.4 times their measured conductivities, but Cr₂O₃ at 3.4 times.", "The conductivity would be 9% higher without four-phonon scattering, and unchanged in the relaxation-time approximation.", "Our own correction for the longest sound waves, which phono3py's mesh samples poorly, gives 15% of the conductivity.", "The grains' walls are taken to scatter every phonon. The conductivity in grains includes 0.10 W/(m K) of tunnelling, which was calculated again with the walls' scattering added to the modes' widths.", "By the fitted force constants, the lowest optical mode at Γ is 66 cm⁻¹, with 65% of its kinetic energy on Zn and 35% on Se; and the lowest mode of the waves that double the cell, at M, is 38 cm⁻¹, with 51% of its kinetic energy on Se and 49% on Zn. Under 40 cm⁻¹ the fit can be off by tens of cm⁻¹, and can hide a weak instability. A mode can be low because its atoms are heavy, so these shares needn't show which atom is held most loosely.", "A separate calculation of its harmonic spectrum, by frozen waves, found no imaginary mode at its own wavevectors.", "The remaining notes are on the crystal's structure and ground state.", "Another structure of this formula, one built by analogy with a form of MgZn₃Se₄, in space group I-42m, lies 110 meV per atom below the crystal.", "Without a U, the gap in r²SCAN of a compound with moments on an open d shell can be several times too narrow."]}, "run_times": {"this_property": ["Drawing of randomly displaced supercells: 2 s on 4 vCPUs (Intel Xeon).", "r²SCAN single point, 44 runs (spin-polarised): from 17 s (48 atoms, 6 k-points) to 2.1 min (80 atoms, 8 k-points) on 16 vCPUs, summing to 38 min.", "PBEsol+U single point, 2 runs (16 atoms, spin-polarised): 11 s (32 k-points) and 45 s (100 k-points) on 4 vCPUs (Intel Xeon).", "PBEsol+U relaxation (16 atoms, 32 k-points, spin-polarised, 5 steps): 27 s on 4 vCPUs (Intel Xeon).", "PBEsol+U single point with band energies (16 atoms, 100 k-points, bands at 42 k-points, spin-polarised): 19 s on 16 vCPUs (AMD EPYC).", "PBEsol+U single point with band energies (16 atoms, 100 k-points, bands at 10 k-points, spin-polarised): 49 s on 4 vCPUs (Intel Xeon).", "PBEsol+U DFPT permittivity and Born charges with their ground state (16 atoms, 64 k-points, 128-point k-mesh for the density and further k-points of its own for the field's response, spin-polarised): 2.8 min on 16 vCPUs (Intel Xeon).", "phono3py and FourPhonon, phonon Boltzmann transport with three-phonon scattering and randomly sampled four-phonon processes, after a fit of force constants to given forces (8 atoms, 1,331 three-phonon q-points): 73 s on 16 vCPUs (AMD EPYC).", "Together these used 12 vCPU-hours."]}}